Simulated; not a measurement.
{"property": "core-level binding energies and their shifts (XPS)", "surface": "bare Cu₂O(111)", "species": "SiH3(NiPr2) ((diisopropylamino)silane), after a reaction on the surface. It is split into C6H16NSi (bonded to the surface's Cu and O) and H (bonded to the surface's Cu). Within the adsorbate 1 Si–H bond opened. Within the slab 1 Cu–O bond opened.", "structure_from": "r²SCAN+rVV10 in our DFT code relaxed it, after a search with a learned potential. That search was for the whole adsorbate and met this product on the way, so other products may lie lower, and the barrier to it wasn't calculated. In that functional it lies at -2.63 eV from the clean slab and the free adsorbate.", "series": ["Core levels of the products of the adsorption of the monoaminosilanes on bare Cu₂O(111), changing the amino group", "Core levels of the products of the adsorption of SiH3(NiPr2) on bare oxides, changing the oxide"], "slab": "The slab was cut from the bulk crystal, with 4 trilayers, of which the lowest 2 are held. Its back is bare and relaxed. Here its cell has 32 O, 64 Cu, Si, 17 H, 6 C and N in all, on 1.24 nm², which makes 0.81 of the added species per nm². This is the stoichiometric face, whose singly bonded Cu have sunk sideways, 1.6 Å from their sites, and move easily. A face without them may be more stable, and wasn't tried. The clean face is metastable, as a rearranged form of a slab of 96 atoms lies about 0.1 eV lower in r²SCAN+rVV10.", "definition": "A binding energy is the energy that takes one electron out of that atom's core shell, with the other electrons relaxed and the nuclei held, as in the main line of an X-ray photoelectron spectrum (XPS). It counts from the clean face's vacuum level, with the substrate's own lines held where they are on the clean face, as spectra are aligned in practice. A measured spectrum counts from the sample's Fermi level, and so lies several eV lower, so it's the distances between the lines here, the substrate's included, that compare with one. A shift is this line less the other, so that a positive one is a higher binding energy. Its initial-state part is the change in the depth of the shell's Kohn–Sham level without a hole, and its final-state part is the rest, which is negative where the hole is better screened. Satellites, multiplets and vibrations are left out.", "method": "Plane-wave PAW DFT in VASP 6.6.1, in r²SCAN, HSE06 and PBEsol, all on that one structure, with a cutoff of 450 eV, real-space projectors, Gaussian smearing of 0.05 eV, the Γ point, and the Coulomb kernel cut off across the vacuum. The PAW files are O, Cu, Si_GW, H, C and N_GW. Each energy is the difference of two self-consistent total energies, with and without the hole (ΔSCF). The hole is spherical and has no spin, and the rest of the core is frozen. The runs have no spin. The electron leaves the slab. Our own classical correction turns the thin slab, with a hole in every cell, into a thick solid with one hole. It treats the hole as a charge in a layered dielectric (after Komsa and Pasquarello, Phys. Rev. Lett. 110, 095505, 2013), whose permittivity is the slab's own answer to a field in r²SCAN. With a hole the bands' fillings are held, with few or no empty bands, so VASP's warnings of too few bands and of their order are expected. The energy is minimised until a step gains under 3 meV, or for at most 16 steps (twice, if those still gain over 30), in PBEsol from the ground state's orbitals, and then in each other functional from the last one's. That aims at the state which grows out of the ground state, though where the hole pulls an empty level down, electrons can drift into it. Charges are Bader's, from critic2, and count the hole's own. They're only a rough guide to a shift, since a hole makes its atom's basin swell, and the border between two atoms of one element moves easily. So a species' gain of Bader electrons overstates what the hole draws from the slab, most of all where its atom is bonded to the surface. A bond here is a distance within about 0.4 Å of the sum of two covalent radii. For H that is 0.3 Å, so a line's fragment may be named without an H that bridges to the surface.", "scale": "The calculation gives only differences, so each functional is made to match one measured line of each element, which no shift depends on: Si 2p3/2 at 107.1 eV in SiH4 gas (our estimate from the 107.3 eV that Ozaki et al., 2016 give for Si 2p, which we take for the doublet's centre); N 1s at 405.52 eV in NH3 gas (as given by Jana and Herbert, 2023); C 1s at 290.84 eV in CH4 gas (as given by Wang and Chong, 2025); Cu 2p3/2 at 932.7 eV from the Fermi level in copper (as given by the X-Ray Data Booklet), with HSE06 made to match r²SCAN on Cu(hfac)(vtms) gas instead; O 1s at 539.9 eV in H2O gas (as given by Ozaki et al., 2016). ", "known_errors": "Our lab check was on OH, water and small molecules on oxides, half of them on TiO₂. r²SCAN missed 14 measured shifts between two lines of one element in one sample by 0.30 eV on average, or 11% of their mean size (HSE06 by 0.31 eV and PBEsol by 0.29 eV), and by 1.1 at most, and had the right sign in 14 of the 14 of 0.2 eV or more. It missed 4 distances between lines of unlike elements by 0.34 eV on average, or 0.16% (HSE06 by 0.26 eV and PBEsol by 0.53 eV), and by 0.5 at most. That met our own marks. It had no case like this one, with such a species on this sort of substrate, so these values' errors may be larger. A transition metal's own line in a compound is less sure: r²SCAN missed 6 measured shifts of Ti, Cr, Fe and Co between gases by 0.45 eV on average, or 18% (HSE06 by 0.30 eV). The scale of Cu is set in a metallic crystal, and carries over to other materials less well. On such scales r²SCAN's binding energies of gases were off from measurements by -0.1 to +0.1 eV for Sn, -1.2 to -0.3 eV for Ti, -1.1 to -0.3 eV for Cr, +0.3 to +0.4 eV for Fe and +0.2 to +0.9 eV for Co (at most 0.3%), and no other element was tested. A distance between such a line and another element's has that error too, and shifts between like compounds should be surer. On the molecules by which we chose the PAW files, r²SCAN's shifts differed on average from those of all-electron PySCF, whose whole core relaxes, by 0.18 eV for Si (7%; 6 molecules; 0.11 eV in the final-state part alone), 0.04 eV for N (1%; 8 molecules; 0.02 eV in the final-state part alone), 0.05 eV for C (1%; 10 molecules; 0.03 eV in the final-state part alone), 0.09 eV for Cu (16%; 3 molecules; 0.10 eV in the final-state part alone) and 0.03 eV for O (2%; 8 molecules; 0.05 eV in the final-state part alone). In tests on a few insulators and semiconductors, a line moved by 0.03 eV on average and 0.16 at most with the holes twice as far apart, at the same coverage (21 holes, in PBEsol); by 0.03 eV on average and 0.10 at most with a thicker slab (9 holes, in PBEsol); by 0.01 eV on average and 0.08 at most with a finer k-mesh (15 holes, in PBEsol); by 0.03 eV on average and 0.13 at most with a cutoff of 600 eV and exact projectors (9 holes, in r²SCAN). Between our thin slabs of one compound, the distance of the substrate's own lines from each other varies by up to about 0.4 eV (0.7 in SrTiO₃). No shift of a surface species from a free molecule was checked against measurements, and such a one also has the error of the face's vacuum level. The lines are for this coverage, and include the field of the species in the other cells. In three PBEsol tests outside metals, a quarter of the coverage moved a line by 0.14 to 0.37 eV, or 14 to 27% of the species' change to the vacuum level. A line also depends on its structure: bonds 0.02 Å shorter moved one molecule's Hf 4f by 0.22 eV.", "doubts_on_the_structure": ["Its slab is in a rearranged form, 0.1 eV below that of the clean face whose lines are given here, and its energy counts from that lower one."], "not_calculated": "The lines of 1 further sort of atom in or beside the species.", "substrate": {"about": "Its own lines are of a hole on one atom near the clean slab's middle, which is only 4 Å under its outermost atoms, moved by their initial-state shifts to the mean of that element's atoms there.", "binding_energy_eV": {"Cu 2p3/2": {"r²SCAN": 937.39, "HSE06": 937.46, "PBEsol": 937.4}, "O 1s": {"r²SCAN": 535.73, "HSE06": 535.67, "PBEsol": 536.01}}, "standard_deviation_of_those_atoms'_levels_in_r²SCAN_eV": {"Cu": 0.1, "O": 0.0}, "electronic_permittivity_in_the_slab's_middle_in_r²SCAN": 9.7, "change_of_the_vacuum_level_from_the_clean_face's_in_r²SCAN_eV": -1.19}, "lines": [{"line": "Si 2p3/2", "atom": "Si1", "which_is": "Si in C6H16NSi, bonded to 2 H and N, and to O and Cu of the surface", "atoms_like_it_with_itself": 1, "bond_lengths_ang": {"H": [1.48, 1.52], "N": [1.8], "surface O": [1.62], "surface Cu": [2.8]}, "height_over_the_clean_face's_outermost_heavy_atom_ang": 1.4, "binding_energy_eV": {"r²SCAN": 106.76, "HSE06": 106.88, "PBEsol": 106.65}, "shifts": [{"from": "free SiH3(NiPr2)'s Si bonded to 3 H and N", "eV": {"r²SCAN": 0.35, "HSE06": 0.43, "PBEsol": 0.26}, "initial-state_part_in_r²SCAN_eV": 2.21, "final-state_part_in_r²SCAN_eV": -1.86}], "in_r²SCAN": {"bader_charge_without_and_with_the_hole_e": [2.86, 2.33], "species'_gain_of_bader_electrons_with_the_hole": 0.46, "correction_for_the_hole's_images_already_included_eV": 2.57}}, {"line": "N 1s", "atom": "N2", "which_is": "N in C6H16NSi, bonded to 2 C and Si, and to Cu of the surface", "atoms_like_it_with_itself": 1, "bond_lengths_ang": {"C": [1.52, 1.53], "Si": [1.8], "surface Cu": [1.99]}, "height_over_the_clean_face's_outermost_heavy_atom_ang": 1.6, "binding_energy_eV": {"r²SCAN": 404.58, "HSE06": 404.69, "PBEsol": 404.72}, "shifts": [{"from": "free SiH3(NiPr2)'s N bonded to 2 C and Si", "eV": {"r²SCAN": 0.95, "HSE06": 1.03, "PBEsol": 0.91}, "initial-state_part_in_r²SCAN_eV": 2.83, "final-state_part_in_r²SCAN_eV": -1.88}], "in_r²SCAN": {"bader_charge_without_and_with_the_hole_e": [-1.41, -1.29], "species'_gain_of_bader_electrons_with_the_hole": 0.3, "correction_for_the_hole's_images_already_included_eV": 2.69}}, {"line": "C 1s", "atom": "C3", "which_is": "C in C6H16NSi, bonded to H, N and 2 C", "atoms_like_it_with_itself": 2, "bond_lengths_ang": {"H": [1.09], "N": [1.52], "C": [1.52, 1.53]}, "height_over_the_clean_face's_outermost_heavy_atom_ang": 2.4, "doubt": "Its energy was slow to settle, probably as electrons drifted into a level that the hole pulls down. So every functional's value may include some or all of that transfer, and a measured line may be split, or lie higher. ", "binding_energy_eV": {"r²SCAN": 291.45, "HSE06": 291.55, "PBEsol": 291.44}, "shifts": [{"from": "free SiH3(NiPr2)'s C bonded to H, N and 2 C", "eV": {"r²SCAN": 0.09, "HSE06": 0.14, "PBEsol": 0.02}, "initial-state_part_in_r²SCAN_eV": 1.52, "final-state_part_in_r²SCAN_eV": -1.43}], "in_r²SCAN": {"bader_charge_without_and_with_the_hole_e": [0.32, -0.75], "species'_gain_of_bader_electrons_with_the_hole": 0.2, "range_of_the_like_atoms'_initial-state_shifts_from_this_one_eV": [0.0, 0.08], "correction_for_the_hole's_images_already_included_eV": 2.84}}, {"line": "C 1s", "atom": "C4", "which_is": "C in C6H16NSi, bonded to 3 H and C", "atoms_like_it_with_itself": 4, "bond_lengths_ang": {"H": [1.09, 1.09, 1.09], "C": [1.52]}, "height_over_the_clean_face's_outermost_heavy_atom_ang": 2.0, "binding_energy_eV": {"r²SCAN": 290.09, "HSE06": 290.16, "PBEsol": 290.03}, "shifts": [{"from": "free SiH3(NiPr2)'s C bonded to 3 H and C", "eV": {"r²SCAN": -0.21, "HSE06": -0.16, "PBEsol": -0.3}, "initial-state_part_in_r²SCAN_eV": 1.35, "final-state_part_in_r²SCAN_eV": -1.56}], "in_r²SCAN": {"bader_charge_without_and_with_the_hole_e": [0.03, -1.11], "species'_gain_of_bader_electrons_with_the_hole": 0.15, "range_of_the_like_atoms'_initial-state_shifts_from_this_one_eV": [-0.06, 0.07], "correction_for_the_hole's_images_already_included_eV": 2.75}}, {"line": "Cu 2p3/2", "atom": "Cu5", "which_is": "surface Cu bonded to 2 H and O, and to Si of the species", "atoms_like_it_with_itself": 1, "bond_lengths_ang": {"H": [1.67, 1.78], "O": [1.92], "species Si": [2.8]}, "height_over_the_clean_face's_outermost_heavy_atom_ang": -0.3, "binding_energy_eV": {"r²SCAN": 938.08, "HSE06": 938.21, "PBEsol": 938.1}, "shifts": [{"from": "the substrate's own line", "eV": {"r²SCAN": 0.69, "HSE06": 0.74, "PBEsol": 0.7}, "initial-state_part_in_r²SCAN_eV": 0.12, "final-state_part_in_r²SCAN_eV": 0.57}], "in_r²SCAN": {"bader_charge_without_and_with_the_hole_e": [0.43, 0.98], "correction_for_the_hole's_images_already_included_eV": 2.35}}, {"line": "O 1s", "atom": "O6", "which_is": "surface O bonded to 2 Cu, and to Si of the species", "atoms_like_it_with_itself": 1, "bond_lengths_ang": {"Cu": [1.87, 2.03], "species Si": [1.62]}, "height_over_the_clean_face's_outermost_heavy_atom_ang": 0.3, "binding_energy_eV": {"r²SCAN": 536.28, "HSE06": 536.24, "PBEsol": 536.39}, "shifts": [{"from": "the substrate's own line", "eV": {"r²SCAN": 0.54, "HSE06": 0.57, "PBEsol": 0.38}, "initial-state_part_in_r²SCAN_eV": -0.34, "final-state_part_in_r²SCAN_eV": 0.88}], "in_r²SCAN": {"bader_charge_without_and_with_the_hole_e": [-1.44, -0.89], "correction_for_the_hole's_images_already_included_eV": 2.47}}, {"line": "Cu 2p3/2", "atom": "Cu7", "which_is": "surface Cu bonded to H and O", "atoms_like_it_with_itself": 1, "bond_lengths_ang": {"H": [1.64], "O": [1.9]}, "height_over_the_clean_face's_outermost_heavy_atom_ang": -0.8, "binding_energy_eV": {"r²SCAN": 937.9, "HSE06": 938.04, "PBEsol": 937.89}, "shifts": [{"from": "the substrate's own line", "eV": {"r²SCAN": 0.51, "HSE06": 0.57, "PBEsol": 0.49}, "initial-state_part_in_r²SCAN_eV": 0.09, "final-state_part_in_r²SCAN_eV": 0.42}], "in_r²SCAN": {"bader_charge_without_and_with_the_hole_e": [0.36, 0.88], "correction_for_the_hole's_images_already_included_eV": 2.29}}, {"line": "Cu 2p3/2", "atom": "Cu8", "which_is": "surface Cu bonded to O, and to N of the species", "atoms_like_it_with_itself": 1, "bond_lengths_ang": {"O": [1.86], "species N": [1.99]}, "height_over_the_clean_face's_outermost_heavy_atom_ang": -0.4, "binding_energy_eV": {"r²SCAN": 937.9, "HSE06": 938.02, "PBEsol": 937.87}, "shifts": [{"from": "the substrate's own line", "eV": {"r²SCAN": 0.51, "HSE06": 0.55, "PBEsol": 0.47}, "initial-state_part_in_r²SCAN_eV": -0.14, "final-state_part_in_r²SCAN_eV": 0.65}], "in_r²SCAN": {"bader_charge_without_and_with_the_hole_e": [0.54, 1.11], "correction_for_the_hole's_images_already_included_eV": 2.39}}], "agreement_of_the_functionals": {"shifts_whose_sign_they_agree_on": 7, "shifts_whose_sign_they_disagree_on": 0, "other_shifts_within_0.1_eV_of_zero_in_one_or_more": 1, "their_mean_span": "0.12 eV, or 25% of the shifts' mean size"}, "clean_face's_top_atoms'_binding_energies_in_r²SCAN_eV": ["O bonded to 3 Cu, 0.0 Å deep: 535.11", "Cu bonded to 2 O, 0.7 Å deep: 937.66", "O bonded to 4 Cu, 1.1 Å deep: 536.13", "Cu bonded to O, 1.2 Å deep: 937.54", "O bonded to 4 Cu, 2.5 Å deep: 535.58"], "structure": {"about": "In Å, with z along the outward normal. The atoms with lines are numbered, and the rest of the species and the slab's nearest atoms follow.", "cell_ang": [[11.965, 0.0, 0.0], [-5.982, 10.362, 0.0], [0.0, 0.0, 24.0]], "atoms": ["Si1 0.00 0.00 0.00", "N2 -0.62 -1.68 0.17", "C3 -1.87 -1.86 1.01", "C4 -0.01 -4.09 0.63", "Cu5 2.12 0.66 -1.70", "O6 -0.74 0.95 -1.08", "Cu7 2.76 2.91 -2.26", "Cu8 -0.78 -2.04 -1.78", "H 1.44 -0.32 -0.38", "H 0.02 0.67 1.32", "C 0.50 -2.67 0.50", "C 1.41 -2.30 1.68", "C -1.61 -1.86 2.52", "C -2.89 -0.76 0.71", "H -0.54 -4.27 1.57", "H -0.69 -4.35 -0.19", "H 0.84 -4.77 0.59", "H 1.15 -2.64 -0.39", "H 0.95 -2.48 2.65", "H 1.75 -1.27 1.64", "H 2.30 -2.93 1.61", "H -2.31 -2.82 0.72", "H -1.08 -0.96 2.83", "H -1.06 -2.73 2.86", "H -2.58 -1.87 3.03", "H -3.13 -0.71 -0.35", "H -3.81 -0.98 1.25", "H -2.54 0.22 1.04", "H 1.98 2.17 -1.03", "O -0.27 -2.30 -3.55", "Cu -1.96 0.25 -2.31", "O 2.82 3.03 -4.15", "O 3.07 -0.81 -2.49", "Cu 0.47 2.40 -1.84", "O -3.56 -0.72 -2.54", "Cu 4.51 0.33 -2.21", "Cu 3.79 5.45 -2.12", "O 2.77 -4.29 -1.48", "O 5.49 4.85 -2.50", "Cu 3.05 -2.64 -2.21", "Cu -3.64 -2.55 -2.18", "Cu -4.87 0.52 -2.16", "Cu 1.26 -4.98 -2.18", "Cu 5.56 3.08 -2.03", "Cu 0.97 5.08 -2.02", "Cu 1.33 2.01 -4.59", "O 2.29 6.16 -1.41", "Cu 4.34 2.13 -4.64", "Cu -1.72 -3.08 -4.42", "Cu -0.24 -0.63 -4.36", "Cu 2.90 -0.64 -4.31", "Cu 2.79 4.78 -4.68"]}, "run_times": ["the ground state of a slab in VASP, in PBEsol and then r²SCAN and then HSE06, with its answer to a field (121 atoms): 2,575 s on 16 vCPUs (Intel Xeon).", "a core hole of a slab in VASP, in PBEsol and then r²SCAN and then HSE06, 8 runs (121 atoms): 1,791 to 2,539 s each on 16 vCPUs (AMD EPYC, Intel Xeon)."]}